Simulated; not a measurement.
{"formula": "GeS2", "space_group": "Ibam", "property": "Bader charges", "method": {"name": "r²SCAN+rVV10, with Bader's analysis of the density", "program": "our DFT code", "known_error": "In our tests on over 100 crystals, our DFT code's and VASP's mean charges of an element differed by 0.01 e in the median, and by about 0.3 e at most, in perchlorates, where our DFT code's match a calculation with all the electrons."}, "notes": ["A Bader charge is not an oxidation state: in a salt it's usually smaller, and in an alloy it also counts how the atoms share the space.", "Our own script averages the atoms' charges, and gives any maximum of the density on a bond between two like atoms of a non-metal or metalloid to those atoms.", "The remaining notes are on the crystal's structure and ground state.", "The gap in r²SCAN+rVV10 is typically 20 to 30% too narrow, by our tests."], "caution": "The crystal's structure or ground state is in some doubt; see the notes after the results.", "structure": {"cell": {"a": 5.999, "b": 8.789, "c": 5.859}, "sites": [["Ge", "4a", 0, 0, 0.25], ["S", "8j", 0.2075, 0.1283, 0]], "relaxed_in": "r²SCAN+rVV10", "starting_structure": "a calculated one from the Alexandria database"}, "values": {"mean_charges_e": {"Ge": 1.44, "S": -0.72}, "mean_basin_volumes_Å3": {"Ge": 12.8, "S": 32.2}}, "ground_state": {"method": "r²SCAN+rVV10", "program": "our DFT code", "energy_above_hull_meV_per_atom": 39, "magnetic_order": "none"}, "notes_on_the_results": {"notes": ["The remaining notes are on the crystal's structure and ground state.", "The crystal lies 39 meV per atom above another structure of this formula, a measured one (COD 1528803) in space group I-42d, whose strongest bonds, judged by their lengths, form a three-dimensional network."]}, "run_times": {"this_property": ["Our DFT code, r²SCAN+rVV10 single point with Bader charges (6 atoms, 245 k-points): 13 s on 4 vCPUs (AMD EPYC)."]}}